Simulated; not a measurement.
{"formula": "In7Cl9", "space_group": "Pa-3", "property": "effective masses", "method": {"name": "r²SCAN+rVV10 without spin–orbit coupling or phonons, as the bare bands' conductivity masses, averaged over each edge's carriers at 300 K", "program": "The DFT code and BoltzTraP2 26.3.1", "known_error": "In our tests against HSE06 with spin–orbit coupling, r²SCAN's mean masses were 8% off for the electrons of 12 semiconductors and 13% off for the holes of nine, which were mostly too light."}, "notes": ["The distance to the next band is the least at one k-point, among the states within 0.1 eV of the edge.", "Spin–orbit coupling splits a degenerate valence top, and in our tests on nine cubic crystals made the holes' density-of-states mass 1.8 times lighter.", "The remaining notes are on the crystal's structure and ground state.", "The gap of a halide in r²SCAN+rVV10 is typically 25 to 35% too narrow, by our tests."], "structure": {"cell": {"a": 12.049}, "sites": [["In", "4a", 0, 0, 0], ["In", "24d", 0.0712, 0.1737, 0.6817], ["Cl", "4b", 0.5, 0.5, 0.5], ["Cl", "8c", 0.3332, 0.3332, 0.3332], ["Cl", "24d", 0.0457, 0.5515, 0.3016]], "relaxed_in": "r²SCAN+rVV10", "starting_structure": "a calculated one from the Materials Project"}, "values": {"electron_mass_mₑ": 1.2, "electron_density_of_states_mass_mₑ": 1.2, "effective_density_of_conduction_states_at_300_K_per_cm3": 3.2e+19, "conduction_bottom_at": "Γ", "distance_to_the_next_conduction_band_eV": 0.19, "hole_mass_mₑ": 1.3, "hole_density_of_states_mass_mₑ": 1.8, "effective_density_of_valence_states_at_300_K_per_cm3": 6.3e+19, "valence_top_at": "Γ", "distance_to_the_next_valence_band_eV": 0.0}, "ground_state": {"method": "r²SCAN+rVV10", "program": "dft", "energy_above_hull_meV_per_atom": 0, "magnetic_order": "none"}, "notes_on_the_results": {"notes": ["Two bands meet at the valence top, to within 5 meV."]}, "run_times": {"this_property": ["r²SCAN+rVV10 single point with band energies, 6 runs (64 atoms, 2×2×2 k-mesh): from 35 s (bands at 6 k-points) to 11 min (bands at 320 k-points) on 16 vCPUs, summing to 25 min.", "BoltzTraP2, band interpolation and Boltzmann transport (64 atoms, 16 bands, 115 irreducible k-points): 3 s on 4 vCPUs (AMD EPYC).", "Together these used 6.7 vCPU-hours."]}}